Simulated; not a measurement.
{"formula": "TaVS4", "space_group": "P2/m", "property": "Bader charges", "method": {"name": "r²SCAN+rVV10, with Bader's analysis of the density", "program": "our DFT code", "known_error": "In our tests on over 100 crystals, our DFT code's and VASP's mean charges of an element differed by 0.01 e in the median, and by about 0.3 e at most, in perchlorates, where our DFT code's match a calculation with all the electrons."}, "notes": ["A Bader charge is not an oxidation state: in a salt it's usually smaller, and in an alloy it also counts how the atoms share the space.", "Our own script averages the atoms' charges, and gives any maximum of the density on a bond between two like atoms of a non-metal or metalloid to those atoms.", "Electrons between the atoms, as in an electride, count as an atom's unless the density has a maximum there.", "The values leave out spin–orbit coupling.", "The remaining notes are on the crystal's structure and ground state.", "Without a U, r²SCAN+rVV10 can turn an insulating sulfide or selenide with moments into a metal, as r²SCAN did GaV₄S₈ in our tests, though most such metals had no gap in HSE06 either.", "r²SCAN+rVV10 can give a metal moments that are too large, or that the real one lacks, and can choose the wrong order."], "values": {"mean_charges_e": {"Ta": 2.13, "V": 1.54, "S": -0.92}, "mean_basin_volumes_Å3": {"Ta": 11.6, "V": 9.1, "S": 24.2}}, "structure": {"cell": {"a": 5.834, "b": 3.364, "c": 6.311, "beta": 108.61}, "sites": [["Ta", "1a", 0, 0, 0], ["V", "1e", 0.5, 0.5, 0], ["S", "2m", 0.2563, 0, 0.7606], ["S", "2n", 0.2532, 0.5, 0.2467]], "relaxed_in": "r²SCAN+rVV10", "starting_structure": "a calculated one from the Alexandria database"}, "ground_state": {"method": "r²SCAN+rVV10", "program": "our DFT code", "energy_above_hull_meV_per_atom": 13, "magnetic_order": "antiferromagnetic"}, "notes_on_the_results": {"notes": ["The remaining notes are on the crystal's structure and ground state.", "Another structure of this formula, one from our own calculations in space group Pmn2_1, lies 8 meV per atom below the crystal."]}, "run_times": {"this_property": ["Our DFT code, r²SCAN+rVV10 single point with Bader charges (12 atoms, 432 k-points, spin-polarised): 54 s on 16 vCPUs (AMD EPYC)."]}}